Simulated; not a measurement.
{"material": "amorphous Mg₅₅Si₃₆Ti₉ oxide", "family": "silicate, aluminate and oxynitride glasses", "design": {"Al": 0, "Mg": 55, "Sr": 0, "La": 0, "Y": 0, "Sc": 0, "Ta": 0, "Ti": 9, "nitrogen": 0}, "nominal_atomic_percent": {"Mg": 22.45, "Si": 14.69, "Ti": 3.67, "O": 59.18}, "method": "A learned potential (a NEP fitted to r²SCAN) cooled 16 melts of about 401 atoms from 3744 K at 7 K/ps in LAMMPS. Anions were kept from pairing in the melts, and any percentage of N in the name is of the anions. The densities and neighbours are the potential's, at 300 K, over the 16 that stayed amorphous. The mean coordination counts the anions around a cation, which lie within 2.7 Å of Mg, 2.1 Å of Si and 2.55 Å of Ti. The neighbours are counted in the same way. The rest are means over small cells, which the potential quenched faster. r²SCAN in the DFT code relaxed the atoms without spin, in a cell whose volume the potential had set, and HSE06 was run on the result. A gap lies between a cell's highest filled and lowest empty levels at Γ, so tail and defect states count. The formation energy is from the elements' crystals and O₂ and N₂ molecules, with no correction. The quench is many orders of magnitude faster than any real melt's, and the glass has no hydrogen or pores, so a deposited film may be denser or lighter. This composition may crystallise or unmix when it is really melted.", "check_against_measurements": {"summary": "This method's density was compared with 56 measurements on bulk silicate, aluminate and oxynitride glasses, of which 23 were new after the potential's last refit. It was 4% low on average and 11% low at worst, in the only glass with Ta, and a change between two glasses was off by 3.7% (root mean square). Only one glass had Ti, and every one with nitrogen also had Mg, Sr, Sc, Y or La. The number density is the same quantity over the known mean mass, so it has the same errors. No deposited film was compared, and nor was any gap, formation energy or coordination number.", "properties": {"density": {"bar": "met", "least_change_taken_as_resolved": "8%"}, "number density": {"bar": "met", "least_change_taken_as_resolved": "8%"}}}, "density_g_per_cm3": {"mean": 2.814, "standard_error": 0.008}, "atoms_per_nm3": {"mean": 81.423, "standard_error": 0.227}, "mean_coordination": {"mean": 4.596, "standard_error": 0.011}, "formation_energy_ev_per_atom": {"mean": -2.953, "standard_error": 0.002}, "r2scan_gap_ev": {"mean": 3.185, "standard_error": 0.213}, "hse06_gap_ev": {"mean": 4.516, "standard_error": 0.21}, "each_glass_density_g_per_cm3": [2.812, 2.797, 2.816, 2.844, 2.776, 2.825, 2.809, 2.859, 2.802, 2.814, 2.82, 2.734, 2.808, 2.866, 2.831, 2.807], "neighbours": {"Mg": {"O": {"number": 4.9, "distance_angstrom": 2.089}}, "Si": {"O": {"number": 4.0, "distance_angstrom": 1.635}}, "Ti": {"O": {"number": 5.123, "distance_angstrom": 1.95}}}, "small_cells": {"asked": 6, "relaxed": 6, "with_hse06": 6, "whose_relaxation_ended_early": 0, "with_crystalline_order": 0}, "run_times": ["a learned potential's quench at 7 K/ps in LAMMPS, 4 melts to a run, 4 runs (399 to 402 atoms): 4,140 to 4,355 s each on 4 vCPUs (AMD EPYC).", "a learned potential's quench of 6 small cells in LAMMPS (81 atoms): 371 s on 4 vCPUs (AMD EPYC).", "r²SCAN relaxation, 6 runs (78 to 81 atoms): 35 to 51 s each on 16 vCPUs (Intel Xeon).", "r²SCAN single point, 6 runs (78 to 81 atoms): 6 to 14 s each on 16 vCPUs (Intel Xeon).", "HSE06 single point, 6 runs (78 to 81 atoms): 21 to 29 s each on 16 vCPUs (Intel Xeon)."]}